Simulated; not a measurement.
{"formula": "Sr2Ir4SnAs3", "space_group": "P-4m2", "property": "relaxed structure and formation energy", "method": {"name": "r²SCAN", "program": "our DFT code", "known_error": "On compounds other than oxides and halides in our tests, it missed measured formation enthalpies by 0.06 eV per atom and volumes by 1.6% on average. Its competing phases and elements may have used any of our builds. Put on one zero, their energies agreed within 0.13 meV per atom in nine of ten, but about one magnetic run in fifty ended in another state."}, "notes": ["A learned potential took the relaxation's first steps, and DFT finished it. No distortion of lower symmetry was looked for, except any that an order of spins or orbitals brings, so the crystal may be unstable against one.", "The values with spin–orbit coupling rest on a further run, with no atom moved. All the others leave it out. In our tests on six compounds, our DFT code and VASP differed by 0.01 eV per atom on average in the coupling's effect on the formation energy.", "The hull is built from a list of measured and predicted phases of these elements, in the same method. Most of those were relaxed by a learned potential and then loosely by DFT, which in a few left the potential's cell as it was.", "In our tests the cohesive energies of 22 transition metals missed by 0.4 eV per atom on average, and a compound carries its elements' errors in proportion.", "The states at the Fermi level are averaged over about 0.1 eV.", "A label such as Ir1 counts that element's sites, in the structure's order.", "Our list of phases has no other structure of this formula, so none was compared.", "r²SCAN puts grey tin, the reference for Sn, about 0.1 eV per atom too far below white tin, the metal (against the real difference in Mehl et al., arXiv:2010.07168). So a metal's formation energy can be about 0.1 eV too high for each Sn atom, as our fit to measured intermetallics also finds, with a wide scatter. That changes its energy above the hull only where elemental Sn is a competing phase."], "values": {"formation_energy_eV_per_atom": -0.587, "energy_above_hull_meV_per_atom": 98, "cohesive_energy_eV_per_atom": 4.98, "band_gap_eV": 0.0, "states_at_fermi_level_per_eV_per_atom": 0.35, "unenhanced_sommerfeld_coefficient_mJ_per_K2_per_mol_of_atoms": 0.83, "density_g_per_cm3": 11.01, "volume_Å3_per_atom": 19.42, "magnetic_order": "none", "formation_energy_with_spin_orbit_eV_per_atom": -0.573, "band_gap_with_spin_orbit_eV": 0.0, "states_at_fermi_level_with_spin_orbit_per_eV_per_atom": 0.36, "dimensions_of_bonding": 3, "is_polar": false, "nearest_neighbours_Å": {"Ir–As": 2.44, "Ir–Sn": 2.59, "Sr–As": 3.27}, "neighbours": {"Sr": "6 As (4 at 3.27 and 2 at 3.43 Å), 8 Ir (4 at 3.28 and 4 at 3.36 Å) and 2 Sn at 3.43 Å [SrAs₆ trigonal prism; 1 more As at 3.97 Å]", "Ir1 and Ir2": "4 As at 2.55 Å and 4 Ir at 3.04 Å [IrAs₄ tetrahedron, angles 107 to 115°]", "Ir3": "3 As (1 at 2.44 and 2 at 2.59 Å) and 2 Sn at 2.59 Å [IrAs₃, flat, with angles of 112 and 124°]", "Sn": "4 Ir at 2.59 Å, 4 As at 3.04 Å and 4 Sr at 3.43 Å", "As1": "4 Ir at 2.59 Å, 4 Sn at 3.04 Å and 4 Sr at 3.43 Å [distorted AsIr₄Sn₄Sr₄ cuboctahedron]", "As2": "5 Ir (1 at 2.44 and 4 at 2.55 Å) and 4 Sr at 3.27 Å"}, "lowest_mixture_of_other_formulas": [{"formula": "SrIr2As2", "space_group": "P3_221", "share_of_atoms": 0.583, "formation_energy_eV_per_atom": -0.725, "structure_is_by_analogy": true}, {"formula": "SrIrAs", "space_group": "P2_13", "share_of_atoms": 0.2, "formation_energy_eV_per_atom": -0.902, "structure_is_by_analogy": true}, {"formula": "SrIr4Sn6", "space_group": "I-42m", "share_of_atoms": 0.183, "formation_energy_eV_per_atom": -0.45, "structure_is_from": "OQMD"}, {"formula": "Ir", "share_of_atoms": 0.033}], "energy_above_that_mixture_meV_per_atom": 98}, "structure": {"cell": {"a": 4.296, "c": 10.524}, "sites": [["Sr", "2g", 0, 0.5, 0.2461], ["Ir", "1a", 0, 0, 0], ["Ir", "1b", 0.5, 0.5, 0], ["Ir", "2g", 0, 0.5, 0.6368], ["Sn", "1c", 0.5, 0.5, 0.5], ["As", "1d", 0, 0, 0.5], ["As", "2g", 0, 0.5, 0.8691]], "relaxed_in": "r²SCAN", "before_relaxation": {"source": "a calculated one from the Alexandria database", "space_group": "P-4m2", "cell": {"a": 4.326, "c": 10.631}, "sites": [["Sr", "2g", 0, 0.5, 0.2462], ["Ir", "1a", 0, 0, 0], ["Ir", "1b", 0.5, 0.5, 0], ["Ir", "2g", 0, 0.5, 0.6388], ["Sn", "1c", 0.5, 0.5, 0.5], ["As", "1d", 0, 0, 0.5], ["As", "2g", 0, 0.5, 0.8696]]}}, "notes_on_the_results": {"notes": ["Through its 6 As, Sr shares faces with 2 Sr, edges with 2 Sr, 9 Ir and 2 Sn, and corners with 8 Sr (Sr–As–Sr 127 to 136°), 10 Ir and 4 Sn. Through their 4 As, Ir1 and Ir2 each share edges with 4 Sr and 4 Ir, and corners with 8 Sr and 8 Ir (Ir–As–Ir 115 to 123°). Through its 3 As, Ir3 shares edges with 5 Sr and 2 Sn, and corners with 2 Sr, 10 Ir (Ir–As–Ir 108 to 123°) and 4 Sn. Through its 4 As, Sn shares edges with 4 Sr, 4 Ir and 4 Sn, and corners with 8 Sr, 8 Ir and 4 Sn (Sn–As–Sn 180°).", "The formation energy is relative to fcc Sr (ferromagnetic in r²SCAN, unlike the real metal; the moments lower that metal by about 8 meV per Sr atom), fcc Ir, grey Sn and black As (not its usual form).", "No lower state came from starting with parallel spins."]}, "run_times": {"relaxation_and_ground_state": ["The learned potential PET-MAD, first guess at the structure, which DFT may not use (10 atoms): 13 s on 4 vCPUs (AMD EPYC).", "Our DFT code, r²SCAN single point, 5 runs (10 atoms): from 16 s (192 k-points, light settings) to 48 s (432 k-points) on 4 vCPUs, summing to 2.8 min.", "Our DFT code, r²SCAN relaxation (10 atoms, 196 k-points, 5 steps): 31 s on 4 vCPUs (Intel Xeon).", "Our DFT code, r²SCAN single point with band energies (10 atoms, 256 k-points, bands at 115 k-points): 13 s on 16 vCPUs (AMD EPYC).", "Our DFT code, r²SCAN single point with density of states (10 atoms, 147 k-points, 1,176-point k-mesh for the density of states): 15 s on 16 vCPUs (AMD EPYC).", "Our DFT code, r²SCAN+SOC single point with density of states (10 atoms, 147 k-points, 1,176-point k-mesh for the density of states): 85 s on 16 vCPUs (Intel Xeon).", "Together these used 44 vCPU-minutes."]}}